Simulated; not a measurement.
{"formula": "YAu2GaAl", "space_group": "P4/nmm", "property": "optical response and colour of a metal", "method": {"name": "r²SCAN", "program": "dft", "known_error": "In our tests on 21 metals, its reflectance near 633 nm missed the measured one by 4 percentage points in the median, but by 19 to 28 in copper, TiN and AuAl₂, and in an earlier test by 38 in VN."}, "notes": ["The spectrum is that of independent particles, without local fields or spin–orbit coupling. The free electrons' damping isn't calculated, but taken as 0.1 eV. The transitions between bands are smeared by 0.1 eV, and their lifetimes, which would smooth peaks and dips, are left out.", "A reflectance is a flat surface's at normal incidence, and the colour is that of its mirror reflection in daylight. They and ε are means over polarisations. The film is free-standing and has that mean ε, and the sunlight is AM1.5G. The sphere is far smaller than the wavelength, and a value for a range is a mean over photon energy. The dip is the lowest clear local minimum from 390 to 750 nm, and its place is only rough.", "r²SCAN puts the filled d bands of Au too high, so any transitions from them begin too low, in a true metal by some tenths of an eV.", "The lowest plasmon is taken as the first energy at which ε₁ rises through zero with an ε₂ under 2, or under 5 if that zero is sharp. The strongest peak of energy loss can lie far higher. Over 8 eV ε₁ often grazes zero, so the plasmon can be many eV wide, and another zero could have counted. Its energy hasn't been tested against measurement."], "values": {"unscreened_plasma_energy_of_free_electrons_eV": 5.51, "least_unscreened_plasma_energy_over_polarisations_eV": 4.29, "polarisation_of_plasmon_and_onset": "across c", "lowest_plasmon_eV": 11.92, "interband_onset_eV": null, "reflectance_percent": {"450 nm": 45, "550 nm": 54, "633 nm": 60, "650 nm": 60}, "permittivity_at_633_nm": {"ε1": -6.4, "ε2": 15}, "dip_in_reflectance": {"wavelength_nm": 410, "reflectance_percent": 43}, "interband_ε2": {"0.5 eV": 61, "0.75 eV": 32, "1 eV": 27, "1.25 eV": 25, "1.5 eV": 21, "2 eV": 14, "3 eV": 11, "5 eV": 6.9}, "plasmonic_quality_−ε1/ε2_at_633_nm": 0.42, "colour_CIELAB": {"L*": 79, "a*": 1, "b*": 9, "C*": 9}, "sunlight_absorbed_by_an_opaque_piece_percent": 36, "daylight_through_a_10_nm_film_percent": 32, "width_of_hyperbolic_range_eV": 0.0, "absorption_of_a_small_sphere_in_water_um2_per_um3": {"400 to 700 nm": 21, "700 to 1350 nm": 5.4}, "mean_interband_ε2_from_800_to_2500_nm": 30}, "structure": {"origin_choice": 2, "cell": {"a": 4.317, "c": 10.471}, "sites": [["Y", "2c", 0.25, 0.25, 0.2516], ["Au", "2a", 0.75, 0.25, 0], ["Au", "2c", 0.25, 0.25, 0.6367], ["Ga", "2b", 0.75, 0.25, 0.5], ["Al", "2c", 0.25, 0.25, 0.8699]], "relaxed_in": "r²SCAN", "starting_structure": "a calculated one from the Open Quantum Materials Database"}, "ground_state": {"method": "r²SCAN", "program": "dft", "energy_above_hull_meV_per_atom": 15, "magnetic_order": "none"}, "notes_on_the_results": {"notes": ["The free electrons' plasma energy is 5.51 eV (6.0 across c and 4.3 along c). The plasmon is given for light polarised across c, where the crystal conducts best. That polarisation's ε₁ first rises through zero at 3.08 eV, but with an ε₂ of 10 that is too damped to count as a plasmon. The lowest zero that is sharp, or has little loss, is the plasmon at 11.92 eV.", "Up to 8 eV, the mean ε₂ of the transitions between bands has a local peak of 12 at 3.3 eV. For light polarised across c, the ε₂ of the transitions between bands is already over 1 at 0.3 eV, the lowest energy that is looked at, so no onset is given. A clear window, in which it stays under 1 just above the plasmon, is looked for only where the plasmon lies under 5 eV.", "At 633 nm, depending on the polarisation, it reflects 59% across c and 63% along c, a contrast of 4 points.", "The absorption of a small sphere of it in water has no strong, clear peak between 0.5 and 5 eV, but rises to 78 μm² per μm³ by 5 eV. The sphere's plasmon needs ε₁ near −3.5 and a small ε₂.", "From 2.33 eV to 3.08 eV, ε₁ is negative for one polarisation and positive for another, and that is the widest of several such stretches. But to count as hyperbolic it has to be larger in size than ε₂ in both, and no such range is 0.05 eV wide. Within that stretch it comes nearest at 2.64 eV, where ε is −3.8 + 9.6i across c and 2.9 + 10i along c.", "The remaining notes are on the crystal's structure and ground state.", "The crystal lies 15 meV per atom above another structure of this formula, one from OQMD in space group P4/nmm too but with its atoms arranged differently."]}, "run_times": {"this_property": ["r²SCAN single point with independent-particle optics (10 atoms, 294 k-points, 147-point k-mesh for the optics, 135 bands, k·p interpolation between the k-points): 90 s on 4 vCPUs (AMD EPYC)."]}}